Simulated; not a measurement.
{"formula": "CaSiN2", "space_group": "Pbca", "property": "point defect", "of": {"defect": "Ca vacancy", "site": ["Ca", "8c", 0.241, 0.509, 0.5651]}, "method": {"name": "r²SCAN supercell at one k-point, searched from several starting structures in PBEsol, corrected for its size, and set against HSE06's band edges", "program": "VASP 6.6.1, with our DFT code for the band edges and the permittivity, and pydefect 0.10.1 for the correction", "known_error": "This sort of defect wasn't checked systematically, but donors' levels deeper than 0.1 eV were 0.4 eV from measured ones on average, and anion vacancies' 0.6 eV, and localised holes were up to 0.8 eV too deep; formation energies were 0.5 eV off for Schottky and Frenkel pairs, nearly all in halides, and a like calculation of neutral oxygen vacancies was 0.8 eV off."}, "notes": ["At a charge of 0 or above, the vacancy's holes can bond the anions around it in many ways. So further starting structures brought those anions together, or moved one towards the empty site. The most promising new structures, if any, were also relaxed in r²SCAN, and count where it finds them clearly lower. A still lower one isn't ruled out.", "The remaining notes are on the crystal's structure and ground state.", "A real form can lie above another if it is made at high pressure or temperature. DFT can also misrank two forms, as r²SCAN puts rutile above anatase, and hcp Co above bcc.", "The gap in r²SCAN is typically 20 to 30% too narrow, by our tests."], "caution": "Some of these results are doubtful; see the notes after them.", "values": {"host_band_gap_eV": 4.75, "stable_charges": null, "transition_levels": [{"charges": "0/-1", "above_valence_band_eV": null, "below_conduction_band_eV": null}, {"charges": "-1/-2", "above_valence_band_eV": 0.83, "below_conduction_band_eV": 3.91, "kind": "hole localised at the defect"}], "formation_energy_with_fermi_level_at_valence_band_top_eV": {"+2": 3.18, "0": null, "-1": 3.88, "-2": 4.71}, "formation_energy_with_fermi_level_in_mid_gap_eV": -0.03, "growth_for_these_energies": {"favours_the_defect": "most", "chemical_potentials_from_elements_at_0_K_eV": {"Ca": -1.83}, "in_equilibrium_with": ["N₂ gas at 1000 K and 1 bar", "solid Ca₂Si₅N₈ from the Materials Project"]}, "opposite_growth": {"chemical_potentials_from_elements_at_0_K_eV": {"Ca": -0.51}, "in_equilibrium_with": ["solid Ca₅Si₂N₆ from the Materials Project", "solid CaSi from the Materials Project"], "adds_to_formation_energy_eV": 1.32}, "unpaired_electrons": {"-1": 1, "-2": 0}, "capture_of_a_carrier": {"charge_before": -1, "captures": "electron", "zero_phonon_line_eV": 3.91, "relaxation_energy_eV": 0.83, "mean_phonon_energy_meV": 78, "huang_rhys_factor": 10.6, "classical_barrier_to_nonradiative_capture_eV": 2.87, "emission_peak_if_radiative_eV": 3.08, "emission_width_at_300_K_eV": 0.63}}, "structure": {"cell": {"a": 5.121, "b": 10.196, "c": 14.788}, "sites": [["Ca", "8c", 0.1521, 0.2257, 0.1875], ["Ca", "8c", 0.241, 0.509, 0.5651], ["Si", "8c", 0.1837, 0.23, 0.4373], ["Si", "8c", 0.2272, 0.5163, 0.812], ["N", "8c", 0.0949, 0.5232, 0.2156], ["N", "8c", 0.1486, 0.7231, 0.0354], ["N", "8c", 0.1953, 0.5732, 0.4091], ["N", "8c", 0.2234, 0.1799, 0.8382]], "relaxed_in": "r²SCAN", "starting_structure": "a measured one from the Crystallography Open Database"}, "ground_state": {"method": "r²SCAN", "program": "our DFT code", "energy_above_hull_meV_per_atom": 14, "magnetic_order": "none"}, "notes_on_the_results": {"notes": ["Charges from +2 to −2 were calculated, in a supercell of 128 atoms whose images lie 10.2 Å apart. There, at one mean-value k-point, away from Γ, VASP relaxed 36 defect structures with PBEsol, and then, with r²SCAN, the best at each charge that the defect held. A relaxation stops, often at its first step in the second functional, once it is predicted to gain under 4 meV more in the first or 8 meV in the second, and that gain is counted. One that runs out of steps may have up to 50 meV left. The size correction (after Kumagai and Oba) uses a static permittivity of 10.9 to 17.4 by axis. Of two sites it is on the one that is lowest at a charge of −2, by 0.29 eV in PBEsol. Its other charges were started only there, and on another site its levels may differ.", "Aligned by the mean electrostatic potential, HSE06's valence-band top lies 0.59 eV below r²SCAN's, and its conduction-band bottom 0.15 eV above r²SCAN's, whose gap is 4.01 eV with the supercell's settings. Unless it is said below, a deep level stays put while those edges move, so its depth changes by that edge's shift.", "The level (0/−1) isn't given: a further hole may well be held like the one before it, but this method can't show how deeply. At the level (−1/−2) the hole is localised on a pair of N that were 2.70 Å apart. Its energy is taken from the orbital that it empties, in the distorted cell with that orbital filled, since r²SCAN would spread it out, and moves with the valence-band top from r²SCAN to HSE06.", "At a charge of −2, its 5 nearest N (at first 2.40 to 2.81 Å away) move by up to 0.3 Å outwards. At a charge of +2, one N atom nearby moves 2.1 Å, into the empty site, and then has 1 N at 1.29 Å. At a charge of −1 the defect has the localised hole. It is shared by two N, which close from 2.70 to 2.52 Å and hold 47% and 20% of its orbital.", "At a charge of −1 the defect can capture an electron from the conduction-band bottom, which frees 3.91 eV. The atoms then move, by 2.4 amu^½ Å in mass-weighted distance, and give 0.83 eV to phonons, so the emission peaks at 3.08 eV. Of that relaxation, 0.23 eV is the correction for the cell's size, mostly for the ions' polarisation beyond it. The motion and its forces are only those within the cell. By the forces that set off that motion, the phonons' mean energy is 78 meV, and so the Huang–Rhys factor is 11. That makes the band 0.60 eV wide at half its height in the cold, and 0.63 eV at 300 K. The two states' parabolas cross 2.9 eV up, which is the classical barrier to capture without light. Any error in HSE06's gap passes into these energies. Stiff modes rule the phonons' mean energy, so the Huang–Rhys factor is a lower bound. The electron is taken from its band's edge, though by this method it first traps itself in this crystal, by perhaps 0.20 eV, which would lower the zero-phonon line by as much. In our tests in GaN, this method's emission peaks were 0.15 to 0.9 eV too low.", "These further numbers aren't settled. By r²SCAN's own states, at +2, +1, 0 and −2, without the trapped one, (+2/−2) lies 0.38 eV above the valence-band top.", "By this method a hole also traps itself in the perfect crystal, by perhaps 0.26 eV, so no more than the rest of its depth binds it to the defect. Whether a charge more positive than 0 is stable isn't known, since that turns on an energy that this method can't give.", "These numbers aren't settled, and are only for information. The charges that came out stable are +2, −1 and −2. With the Fermi level at the valence-band top, the formation energy came out at 3.99 eV at a charge of +1 and 3.75 eV or less at 0. A bound isn't a run's energy, but that of the next charge with a weakly bound carrier added. Counted from the valence-band top, the runs put the level (+2/−1) at 0.23 eV.", "N₂ is taken as no richer than at 1000 K and 1 bar, and all else is at 0 K. With the Fermi level less than 2.39 eV below the conduction-band bottom its energy is below zero, so it would form until it had pushed the Fermi level back.", "Only the nearest neighbours are listed, so longer bonds may be left out. HSE06 often makes so wide a gap too narrow, by a few tenths of an eV or, in the widest, by over 2 eV, so levels may lie further from one edge or both than is given, and one just inside the true gap may be missed. The edges' error also passes into the formation energies of charged states, and of those with a shallow or localised carrier.", "The remaining notes are on the crystal's structure and ground state.", "The crystal lies 14 meV per atom above another structure of this formula, one from our own calculations in space group P2_12_12_1."]}, "run_times": {"this_property": ["Our DFT code, r²SCAN single point (64 atoms, 16 k-points): 15 s on 16 vCPUs (AMD EPYC).", "Our DFT code, HSE06 single point with band energies (64 atoms, 8 k-points, bands at 1 k-point): 3.4 min on 32 vCPUs (AMD EPYC).", "Our DFT code, r²SCAN single point with band energies (64 atoms, 30 k-points, bands at 4 k-points): 25 s on 16 vCPUs (AMD EPYC).", "Our DFT code, r²SCAN DFPT Γ-point phonons, permittivity and Born charges with their ground state (64 atoms, 16 k-points, further k-points of its own for the field's response): 5.7 min on 16 vCPUs (AMD EPYC).", "pydefect, finite-size charge corrections, 35 runs: 2 to 14 s each on 4 vCPUs (AMD EPYC), summing to 2.4 min.", "Its runs, timed or not, include those on the perfect crystal, and any on an element, but not those behind its hull of competing phases."]}}